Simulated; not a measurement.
{"formula": "NaC10NF14", "space_group": "P-1", "property": "electric field gradients and quadrupole couplings", "method": {"name": "r²SCAN+rVV10", "program": "dft", "known_error": "In our tests on 74 crystals, 83 quadrupole couplings of various elements lay typically 10% from the measured ones, and within 25% four times in five, though small ones can be far off."}, "notes": ["The gradients are for atoms at rest. Vzz is the tensor's principal value of largest size. A coupling is the size of eQVzz/h, for the isotope's tabulated quadrupole moment Q (Stone, IAEA, INDC(NDS)-0833, 2021). A site's number counts its element's sites in the structure's order.", "The remaining notes are on the crystal's structure and ground state.", "The gap of a halide in r²SCAN+rVV10 is typically 25 to 35% too narrow, by our tests."], "caution": "Some of these results are doubtful; see the notes after them.", "values": {"sites": {"Na": {"Vzz_1e21_V_per_m2": 1.22, "asymmetry": 0.15, "Vzz_axis": "at 77° to its shortest bond (to F)", "isotope": "23Na", "quadrupole_coupling_size_MHz": 3.07, "highest_NQR_line_MHz": 1.54}, "C1": {"Vzz_1e21_V_per_m2": -3.87, "asymmetry": 0.13}, "C2": {"Vzz_1e21_V_per_m2": -3.82, "asymmetry": 0.06}, "C3": {"Vzz_1e21_V_per_m2": 4.75, "asymmetry": 0.4}, "C4": {"Vzz_1e21_V_per_m2": -0.34, "asymmetry": 0.7}, "C5": {"Vzz_1e21_V_per_m2": 4.06, "asymmetry": 0.48}, "C6": {"Vzz_1e21_V_per_m2": 1.3, "asymmetry": 0.79}, "C7": {"Vzz_1e21_V_per_m2": -3.95, "asymmetry": 0.1}, "C8": {"Vzz_1e21_V_per_m2": 4.2, "asymmetry": 0.43}, "C9": {"Vzz_1e21_V_per_m2": 4.26, "asymmetry": 0.35}, "C10": {"Vzz_1e21_V_per_m2": 5.15, "asymmetry": 0.33}, "N": {"Vzz_1e21_V_per_m2": -10.8, "asymmetry": 0.95, "isotope": "14N", "quadrupole_coupling_size_MHz": 5.33, "highest_NQR_line_MHz": 5.27}, "F1": {"Vzz_1e21_V_per_m2": 27.9, "asymmetry": 0.12}, "F2": {"Vzz_1e21_V_per_m2": 27.7, "asymmetry": 0.06}, "F3": {"Vzz_1e21_V_per_m2": 27.2, "asymmetry": 0.02}, "F4": {"Vzz_1e21_V_per_m2": 27.2, "asymmetry": 0.05}, "F5": {"Vzz_1e21_V_per_m2": 27.3, "asymmetry": 0.01}, "F6": {"Vzz_1e21_V_per_m2": 27.5, "asymmetry": 0.05}, "F7": {"Vzz_1e21_V_per_m2": 29.1, "asymmetry": 0.14}, "F8": {"Vzz_1e21_V_per_m2": 27.4, "asymmetry": 0.03}, "F9": {"Vzz_1e21_V_per_m2": 29.2, "asymmetry": 0.12}, "F10": {"Vzz_1e21_V_per_m2": 28.0, "asymmetry": 0.12}, "F11": {"Vzz_1e21_V_per_m2": 27.7, "asymmetry": 0.05}, "F12": {"Vzz_1e21_V_per_m2": 29.2, "asymmetry": 0.12}, "F13": {"Vzz_1e21_V_per_m2": 27.2, "asymmetry": 0.05}, "F14": {"Vzz_1e21_V_per_m2": 27.2, "asymmetry": 0.04}}}, "structure": {"cell": {"a": 6.859, "b": 9.65, "c": 10.324, "alpha": 63.64, "beta": 75.2, "gamma": 74.42}, "sites": [["Na", "2i", 0.1825, 0.0966, 0.4971], ["C", "2i", 0.0633, 0.7782, 0.7739], ["C", "2i", 0.1313, 0.5584, 0.6896], ["C", "2i", 0.189, 0.7696, 0.3158], ["C", "2i", 0.2051, 0.7109, 0.663], ["C", "2i", 0.2757, 0.7655, 0.1807], ["C", "2i", 0.285, 0.8106, 0.3954], ["C", "2i", 0.4284, 0.6593, 0.7018], ["C", "2i", 0.4318, 0.1493, 0.8127], ["C", "2i", 0.4679, 0.805, 0.116], ["C", "2i", 0.4765, 0.852, 0.3228], ["N", "2i", 0.1842, 0.8332, 0.5222], ["F", "2i", -0.0011, 0.7349, 0.3719], ["F", "2i", 0.055, 0.6756, 0.9117], ["F", "2i", 0.0677, 0.4073, 0.3261], ["F", "2i", 0.1252, 0.9051, 0.7626], ["F", "2i", 0.1311, 0.1712, 0.2552], ["F", "2i", 0.1482, 0.4433, 0.8223], ["F", "2i", 0.1772, 0.7234, 0.1123], ["F", "2i", 0.2377, 0.5005, 0.5911], ["F", "2i", 0.2499, 0.106, 0.875], ["F", "2i", 0.4233, 0.0971, 0.6142], ["F", "2i", 0.4446, 0.5572, 0.8395], ["F", "2i", 0.4462, 0.2004, 0.0132], ["F", "2i", 0.4455, 0.4053, 0.3871], ["F", "2i", 0.503, 0.7857, 0.6802]], "relaxed_in": "r²SCAN+rVV10", "starting_structure": "a measured one from the Crystallography Open Database"}, "ground_state": {"method": "r²SCAN+rVV10", "program": "dft", "energy_above_hull_meV_per_atom": 273, "magnetic_order": "none"}, "notes_on_the_results": {"notes": ["Where the asymmetry is near 1, Vzz's sign and axis say little."]}, "run_times": {"this_property": ["r²SCAN+rVV10 single point with electric field gradients (52 atoms, 72 k-points): 31 s on 16 vCPUs (AMD EPYC)."]}}